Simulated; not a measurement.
{"material": "amorphous SiO₂/largely crystalline HfO₂ with an oxide layer of 50% Gd and 50% Ge", "family": "dipole layers between amorphous silica and largely crystalline hafnia", "design": {"dopant": "Ge", "codopant": "Gd", "share": 50}, "added_cations_1e14_per_cm2": {"Gd": 3.63, "Ge": 3.63}, "method": "Learned potentials made this structure. NEP89 quenched the two films, and PET-MAD relaxed them, and then, with every mass set to 25 u, melted the middle of the stack at 5000 K, held it at 3200 K for 4.5 ps, cooled it to 1400 K in 9 ps and then to 100 K, and relaxed it. r²SCAN in VASP at 420 eV (PAW, Γ point, dipole correction) then relaxed it for up to 12 steps, towards 0.12 eV/Å. Atoms tagged 0 stayed where the potentials put them, and those tagged 2 moved as one body. A threshold shift is the vacuum step of a blank, which is the same stack with a layer of HfO₂, less this stack's. The learned potential is poor for open 4f shells, so it melted Y in place of Gd, and only the DFT relaxation tells the two apart. There Gd is trivalent, with its 4f electrons held in the core, so their levels are left out of the gap. Our DFT code has no PAW file of Eu, Gd or Yb with 4f in the core, so VASP calculated these cells. The undoped ones are our DFT code's.", "check_against_measurements": "This method missed its check: for six elements, differences between mean shifts were 0.32 V off, where 0.25 was allowed and predicting no change gives 0.44. That supports a large change's direction, and not its size. The other quantities are unchecked. Measured with Gd alone, in other stacks: about −0.35 V from a cap of unknown dose, though +0.11 V without the gate's silicon overlayer (Caraveo-Frescas et al., Applied Physics Letters, 2012). No measured shift was compared for Ge.", "limits": "There is no silicon channel, gate metal or fixed charge, and the layer was put at the interface by hand. The potentials have no explicit long-range electrostatics. PET-MAD's energies favour large dipoles more than r²SCAN's do, so it probably exaggerates differences between layers. The slab's free faces can set its gap. The melt's height is fixed by an assumed volume for each oxide, which the added thickness mostly repeats.", "note": "This is one small glass. Its step scatters from glass to glass by 0.6 to 1.2 V, depending on the layer, so only the mean of many is a prediction. A state's shares are of its weight inside VASP's PAW spheres, and another division would give other shares.", "zero_of_the_shifts": "The blank only adds HfO₂ to HfO₂, which should shift nothing, yet its vacuum step lies 0.26 ± 0.05 V from that of the stack with no layer, for an unknown cause. So the zero of these shifts is unsure by about that much, and those from the blank were mostly more negative than the measured ones.", "threshold_shift_of_all_cells_V": {"mean": -0.28, "standard_error": 0.069, "cells": 125, "mean_from_the_stack_with_no_layer": -0.024}, "r2SCAN": {"vacuum_step_hafnia_less_silica_eV": -0.282, "slab_gap_eV": 3.415, "highest_filled_state_shares": {"O": 0.92, "Si": 0.0, "Hf": 0.08, "Ge": 0.0, "Gd": 0.0}, "lowest_empty_state_shares": {"O": 0.44, "Si": 0.02, "Hf": 0.17, "Ge": 0.33, "Gd": 0.05}, "threshold_shift_V": -1.337, "largest_force_left_eV_per_angstrom": 0.127, "dopants": {"Gd": {"effective_coordination_number": 5.79, "oxygen_bond_angstrom": 2.292, "share_of_its_oxygens_on_Si": 0.38, "share_of_its_oxygens_on_Hf": 0.67}, "Ge": {"effective_coordination_number": 3.97, "oxygen_bond_angstrom": 1.759, "share_of_its_oxygens_on_Si": 0.4, "share_of_its_oxygens_on_Hf": 0.53}}, "Si_O_Si_bridges": 42, "oxygens_on_one_Si": 12, "O_O_bonds": 0}, "structure_from_the_learned_potentials": {"cell_angstrom": [10.5, 10.5, 30.0], "elements": "O O O O O O Si Si O Si Si O Si Si O O O Si O O O O O Si O Si O O O O O O Si O O Si Si Si O Si O O O O Si O O O Si O O Si Si Si O Si O O O Si O Si O O O Si O O O Si O O O Hf O Hf O O Hf O O O O O Hf Hf O O O O O O Hf O Hf O O O O Hf O O O O O O Hf Hf Hf Hf O O Hf O O O Hf Hf O O O Hf O O O Hf Hf Hf O Hf O O O Hf Hf O O Hf O O O O O Hf O O Ge O Ge O Ge O O Gd O Gd O O Gd O O Gd O Ge O O", "tags": "0100101101011100000011111000011001011101100101010000111000100011111111112112211222121222121121121111222111121211222221222121222221211211121121111111111111111111111111", "positions_angstrom": [[6.141, 8.973, 7.773], [8.103, 3.543, 11.241], [9.391, 1.949, 9.533], [10.166, 5.298, 6.727], [0.943, 7.764, 10.366], [6.963, 2.756, 8.885], [8.344, 3.213, 9.666], [1.1, 0.108, 13.292], [1.742, 6.793, 5.955], [4.835, 8.762, 10.847], [8.683, 5.002, 7.333], [8.891, 0.498, 11.569], [7.395, 4.606, 12.244], [3.334, 7.25, 13.209], [5.403, 3.307, 6.928], [3.148, 7.397, 8.132], [1.824, 9.548, 8.456], [3.17, 6.574, 6.727], [3.683, 3.306, 8.905], [4.172, 9.455, 9.522], [5.793, 9.744, 11.752], [9.181, 2.508, 13.523], [9.912, 7.696, 12.557], [3.217, 3.793, 10.42], [5.574, 7.451, 10.274], [0.199, 6.823, 6.477], [8.494, 9.266, 7.049], [4.538, 7.1, 5.999], [6.724, 8.22, 5.478], [1.625, 3.629, 10.855], [1.838, 3.399, 13.674], [7.877, 6.436, 7.112], [0.592, 8.653, 9.043], [3.732, 5.325, 10.706], [10.077, 9.801, 9.526], [9.041, 0.43, 9.982], [0.892, 7.842, 11.98], [6.607, 9.563, 13.148], [7.638, 0.006, 9.287], [8.68, 7.218, 13.454], [5.774, 9.482, 14.573], [3.407, 5.007, 6.979], [8.854, 4.558, 8.906], [1.849, 6.762, 12.736], [5.357, 8.448, 6.416], [8.404, 5.69, 12.927], [4.016, 9.436, 6.758], [10.285, 2.478, 16.847], [8.147, 7.855, 6.267], [7.968, 3.675, 6.648], [6.979, 1.038, 6.94], [7.304, 10.127, 7.761], [4.848, 2.483, 16.817], [5.218, 5.887, 10.311], [10.069, 0.099, 13.808], [4.506, 4.257, 7.894], [0.11, 7.644, 7.879], [5.345, 5.358, 8.808], [7.447, 8.194, 13.044], [3.329, 9.028, 8.206], [9.567, 7.525, 5.499], [6.842, 2.643, 7.275], [6.631, 4.003, 13.561], [3.292, 8.245, 14.529], [3.842, 8.144, 11.962], [8.902, 1.006, 13.108], [3.666, 2.819, 11.698], [5.484, 2.551, 18.308], [6.274, 5.278, 11.335], [2.075, 2.769, 12.218], [1.432, 9.286, 12.459], [1.422, 1.296, 12.253], [10.304, 3.533, 24.521], [3.34, 9.242, 19.041], [1.505, 7.941, 18.699], [10.302, 10.223, 22.995], [5.052, 9.105, 22.708], [6.838, 5.278, 20.902], [5.025, 6.546, 20.363], [5.052, 6.383, 22.509], [5.053, 3.853, 22.699], [6.8, 3.534, 24.518], [3.426, 2.332, 20.338], [8.552, 9.108, 22.702], [5.175, 1.244, 20.427], [6.802, 4.972, 22.989], [10.304, 6.339, 24.46], [10.3, 1.09, 24.472], [6.497, 2.647, 20.733], [1.551, 9.103, 22.703], [10.163, 5.154, 20.638], [3.246, 5.278, 20.844], [1.551, 7.631, 24.092], [3.307, 10.382, 20.829], [1.5, 6.551, 16.94], [8.553, 3.858, 22.706], [9.005, 0.042, 18.328], [8.179, 5.388, 18.761], [1.289, 5.173, 15.503], [6.702, 9.203, 19.077], [5.06, 1.132, 22.511], [8.552, 6.386, 22.506], [3.299, 8.779, 24.522], [6.702, 10.337, 20.747], [3.306, 7.754, 20.474], [1.574, 5.352, 18.752], [6.765, 3.904, 19.336], [1.552, 2.384, 24.097], [10.171, 4.218, 18.825], [5.051, 7.632, 24.095], [3.405, 9.262, 16.91], [7.723, 1.305, 16.219], [10.304, 4.97, 22.989], [3.303, 6.337, 24.464], [1.556, 6.38, 22.506], [10.3, 8.78, 24.519], [3.302, 10.217, 22.994], [10.414, 9.308, 19.208], [6.801, 6.34, 24.463], [6.802, 8.781, 24.521], [8.553, 1.138, 22.511], [1.662, 1.237, 20.421], [1.554, 3.851, 22.702], [0.022, 10.443, 20.813], [3.303, 3.531, 24.519], [3.303, 4.969, 22.989], [8.551, 7.636, 24.091], [5.054, 2.386, 24.093], [3.305, 1.089, 24.464], [8.499, 6.653, 20.396], [1.548, 1.131, 22.514], [6.535, 6.16, 15.994], [6.786, 7.735, 20.487], [6.802, 10.224, 22.996], [8.419, 6.577, 16.884], [8.511, 2.864, 18.671], [5.461, 3.688, 15.859], [8.552, 2.385, 24.098], [5.02, 10.432, 18.839], [10.268, 7.738, 20.551], [6.806, 1.091, 24.471], [0.95, 2.841, 19.461], [1.62, 10.474, 18.805], [1.598, 6.624, 20.399], [8.418, 4.5, 15.873], [8.901, 7.241, 15.056], [6.469, 0.089, 15.877], [5.077, 7.888, 18.633], [8.936, 1.575, 17.503], [8.561, 7.962, 18.534], [2.276, 9.271, 15.583], [5.035, 1.076, 16.056], [4.233, 6.063, 13.791], [10.33, 3.605, 14.978], [2.002, 0.216, 14.656], [3.231, 3.933, 18.973], [5.135, 5.101, 18.969], [3.321, 3.006, 16.868], [4.925, 7.698, 16.188], [7.441, 0.407, 13.592], [3.43, 6.164, 16.665], [3.276, 4.513, 15.03], [0.931, 8.288, 16.034], [6.828, 4.564, 15.201], [6.673, 9.201, 16.926], [10.14, 5.746, 17.355]]}, "structure_after_r2SCAN": {"cell_angstrom": [10.5, 10.5, 30.0], "elements": "O O O O O O Si Si O Si Si O Si Si O O O Si O O O O O Si O Si O O O O O O Si O O Si Si Si O Si O O O O Si O O O Si O O Si Si Si O Si O O O Si O Si O O O Si O O O Si O O O Hf O Hf O O Hf O O O O O Hf Hf O O O O O O Hf O Hf O O O O Hf O O O O O O Hf Hf Hf Hf O O Hf O O O Hf Hf O O O Hf O O O Hf Hf Hf O Hf O O O Hf Hf O O Hf O O O O O Hf O O Ge O Ge O Ge O O Gd O Gd O O Gd O O Gd O Ge O O", "tags": "0100101101011100000011111000011001011101100101010000111000100011111111112112211222121222121121121111222111121211222221222121222221211211121121111111111111111111111111", "positions_angstrom": [[6.141, 8.973, 7.773], [8.078, 3.466, 11.214], [9.391, 1.949, 9.533], [10.166, 5.298, 6.727], [0.892, 7.714, 10.334], [6.963, 2.756, 8.885], [8.347, 3.202, 9.65], [1.007, 0.029, 13.236], [1.742, 6.793, 5.955], [4.798, 8.73, 10.831], [8.683, 5.002, 7.333], [8.83, 0.444, 11.553], [7.357, 4.49, 12.227], [3.26, 7.209, 13.151], [5.403, 3.307, 6.928], [3.148, 7.397, 8.132], [1.824, 9.548, 8.456], [3.17, 6.574, 6.727], [3.683, 3.306, 8.905], [4.172, 9.455, 9.522], [5.812, 9.664, 11.69], [8.909, 2.414, 13.496], [9.849, 7.473, 12.538], [3.201, 3.726, 10.422], [5.499, 7.415, 10.249], [0.199, 6.823, 6.477], [8.494, 9.266, 7.049], [4.538, 7.1, 5.999], [6.724, 8.22, 5.478], [1.584, 3.562, 10.752], [1.586, 3.272, 13.53], [7.877, 6.436, 7.112], [0.592, 8.653, 9.043], [3.79, 5.218, 10.774], [10.077, 9.801, 9.526], [9.038, 0.424, 9.98], [0.809, 7.715, 11.947], [6.556, 9.353, 13.096], [7.638, 0.006, 9.287], [8.61, 7.032, 13.451], [5.657, 9.227, 14.462], [3.407, 5.007, 6.979], [8.854, 4.558, 8.906], [1.836, 6.636, 12.597], [5.357, 8.448, 6.416], [8.401, 5.457, 13.022], [4.016, 9.436, 6.758], [10.037, 2.389, 16.766], [8.147, 7.855, 6.267], [7.968, 3.675, 6.648], [6.979, 1.038, 6.94], [7.304, 10.127, 7.761], [4.545, 2.24, 16.577], [5.235, 5.844, 10.324], [9.994, 0.071, 13.792], [4.506, 4.257, 7.894], [0.11, 7.644, 7.879], [5.345, 5.358, 8.808], [7.381, 7.974, 12.947], [3.329, 9.028, 8.206], [9.567, 7.525, 5.499], [6.842, 2.643, 7.275], [6.424, 3.893, 13.417], [3.06, 8.152, 14.473], [3.789, 8.15, 11.948], [8.772, 0.896, 13.102], [3.564, 2.7, 11.684], [5.168, 2.312, 18.067], [6.391, 5.324, 11.276], [1.938, 2.642, 12.104], [1.286, 9.159, 12.468], [1.327, 1.15, 12.114], [9.984, 3.164, 24.351], [3.038, 8.932, 18.951], [1.229, 7.642, 18.572], [9.982, 9.855, 22.826], [4.733, 8.736, 22.538], [6.544, 4.919, 20.734], [4.721, 6.207, 20.221], [4.732, 6.014, 22.339], [4.733, 3.485, 22.529], [6.481, 3.165, 24.348], [3.112, 1.96, 20.125], [8.232, 8.74, 22.533], [4.857, 0.908, 20.304], [6.482, 4.603, 22.819], [9.985, 5.971, 24.291], [9.98, 0.721, 24.303], [6.166, 2.311, 20.519], [1.232, 8.735, 22.534], [9.867, 4.829, 20.492], [2.932, 4.928, 20.682], [1.232, 7.262, 23.923], [2.976, 10.037, 20.701], [1.214, 6.358, 16.806], [8.234, 3.49, 22.537], [8.939, -0.208, 18.053], [7.92, 5.099, 18.61], [1.068, 5.177, 15.219], [6.354, 8.857, 18.983], [4.74, 0.764, 22.342], [8.233, 6.017, 22.336], [2.98, 8.411, 24.353], [6.386, 9.993, 20.619], [3.003, 7.399, 20.334], [1.257, 5.061, 18.574], [6.47, 3.59, 19.162], [1.233, 2.016, 23.928], [9.897, 3.924, 18.66], [4.732, 7.264, 23.926], [3.162, 9.07, 16.858], [7.476, 1.114, 16.109], [9.985, 4.601, 22.82], [2.983, 5.968, 24.295], [1.237, 6.012, 22.337], [9.981, 8.412, 24.35], [2.982, 9.849, 22.825], [10.141, 9.0, 19.041], [6.482, 5.971, 24.294], [6.483, 8.413, 24.352], [8.234, 0.77, 22.342], [1.34, 0.919, 20.271], [1.234, 3.483, 22.533], [-0.289, 10.101, 20.65], [2.984, 3.162, 24.35], [2.984, 4.601, 22.82], [8.232, 7.267, 23.921], [4.734, 2.017, 23.924], [2.985, 0.72, 24.294], [8.21, 6.329, 20.277], [1.229, 0.763, 22.345], [6.298, 5.954, 15.889], [6.48, 7.371, 20.355], [6.483, 9.855, 22.827], [8.15, 6.309, 16.819], [8.224, 2.569, 18.557], [5.177, 3.447, 15.632], [8.233, 2.017, 23.928], [4.714, 10.122, 18.731], [9.975, 7.393, 20.376], [6.487, 0.722, 24.302], [0.626, 2.535, 19.35], [1.345, 10.168, 18.67], [1.292, 6.284, 20.253], [8.099, 4.25, 15.84], [8.738, 7.073, 15.053], [6.254, -0.133, 15.786], [4.772, 7.585, 18.522], [8.73, 1.357, 17.353], [8.257, 7.695, 18.421], [2.042, 9.166, 15.539], [4.791, 0.83, 15.833], [4.191, 6.067, 13.79], [10.073, 3.591, 14.908], [1.908, 0.133, 14.594], [2.935, 3.608, 18.775], [4.855, 4.808, 18.809], [3.018, 2.773, 16.587], [4.664, 7.49, 16.072], [7.388, 0.164, 13.585], [3.134, 5.948, 16.574], [3.053, 4.4, 14.838], [0.7, 8.161, 15.96], [6.553, 4.361, 15.094], [6.417, 9.002, 16.871], [9.887, 5.444, 17.133]]}, "run_times": ["melt and quench of 2 cells with the learned potential PET-MAD, 64 runs (166 atoms): 2,104 to 4,694 s each on 4 vCPUs (AMD EPYC, Intel Xeon).", "r²SCAN relaxation in VASP, 128 runs (166 atoms): 551 to 18,823 s each on 16 vCPUs (AMD EPYC, Intel Xeon).", "HSE06 single point in VASP, 4 runs (166 atoms): 1,430 to 2,333 s each on 16 vCPUs (AMD EPYC, Intel Xeon)."]}